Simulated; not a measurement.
{"formula": "Ba6PdAu2", "space_group": "Pnnm", "property": "plasma frequency and Fermi velocity", "method": {"name": "r²SCAN", "program": "The DFT code and BoltzTraP2 26.3.1", "known_error": "In our tests on 28 metals, its plasma frequencies missed the measured ones by 13% in the median and were mostly too high, most of all in the magnets Fe and FeSn, at 1.7 and 2.6 times the measured."}, "notes": ["BoltzTraP2 interpolated the bands from 2100 irreducible k-points. The sums over the Fermi surface are at 300 K, without spin–orbit coupling. The plasma frequency is Drude's, unscreened. All electrons are taken to have one mean free path λ, which isn't calculated. Correlations that make electrons heavier are left out."], "values": {"plasma_frequency_eV": 1.69, "rms_fermi_velocity_1e5_m_per_s": 2.81, "resistivity_times_mean_free_path_1e-16_ohm_m2": 51.9, "lowest_plasma_frequency_eV": 1.48, "highest_plasma_frequency_eV": 1.84, "resistivity_times_mean_free_path_along_best_axis_1e-16_ohm_m2": 45.1, "resistivity_times_mean_free_path_along_worst_axis_1e-16_ohm_m2": 71.1}, "structure": {"cell": {"a": 7.665, "b": 8.145, "c": 13.852}, "sites": [["Ba", "4g", 0.2235, 0.3279, 0], ["Ba", "8h", 0.2374, 0.8356, 0.1623], ["Pd", "2a", 0, 0, 0], ["Au", "4f", 0, 0.5, 0.1761]], "relaxed_in": "r²SCAN", "starting_structure": "a calculated one from the Alexandria database"}, "ground_state": {"method": "r²SCAN", "program": "dft", "energy_above_hull_meV_per_atom": 0, "magnetic_order": "none"}, "notes_on_the_results": {"notes": ["The plasma frequency is 1.84 eV along b, 1.73 along a and 1.48 along c, with a root mean square of 1.69. On their own k-mesh, these sums have 0.66 states per eV and atom at the Fermi level.", "The resistivity times λ is 45.1 × 10⁻¹⁶ Ω m² along b, 46.3 along a and 71.1 along c, with a harmonic mean of 51.9."]}, "run_times": {"this_property": ["r²SCAN single point with band energies, 12 runs (18 atoms, 75 k-points): from 22 s (bands at 24 k-points) to 9.7 min (bands at 1,050 k-points) on 16 vCPUs (Intel Xeon), summing to 34 min.", "BoltzTraP2, band interpolation and Boltzmann transport, 6 runs (18 atoms, 9 bands): from 1 s (24 irreducible k-points) to 26 s (2,100 irreducible k-points) on 4 vCPUs (AMD EPYC), summing to 36 s.", "Together these used 9.1 vCPU-hours."]}}